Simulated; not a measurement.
{"formula": "Y2AgBiO6", "space_group": "R3", "property": "band gap under pressure", "method": {"name": "r²SCAN, from cells of slightly less and more volume with the shape and atoms relaxed, at 0 K", "program": "dft", "known_error": "In our tests of r²SCAN on nine mostly stiff crystals without moments, the gap's dE/d ln V was on average 1.0 eV from the measured one and its dE/dP 7 meV per GPa, though a soft crystal's error per GPa can be many times that."}, "notes": ["The slopes leave out spin–orbit coupling, which can change them.", "The remaining notes are on the crystal's structure and ground state.", "r²SCAN puts Cu's and Ag's filled d levels too high, so such a compound's gap is typically 0.8 to 1.5 eV too narrow, and can close."], "values": {"gap_slope_with_pressure_meV_per_GPa": -22.0, "gap_slope_with_log_volume_eV": 2.06, "least_direct_gap_slope_with_log_volume_eV": 2.92, "hydrostatic_bulk_modulus_GPa": 93.7}, "structure": {"cell": {"a": 5.77, "c": 15.397}, "sites": [["Ag", "3a", 0, 0, 0], ["Y", "3a", 0, 0, 0.2387], ["Y", "3a", 0, 0, 0.7481], ["Bi", "3a", 0, 0, 0.5428], ["O", "9b", 0.0186, 0.3372, 0.1476], ["O", "9b", 0.076, 0.7011, 0.3039]], "relaxed_in": "r²SCAN", "starting_structure": "a calculated one from the Alexandria database"}, "ground_state": {"method": "r²SCAN", "program": "dft", "energy_above_hull_meV_per_atom": 82, "band_gap_eV": 1.05, "band_gap_with_spin_orbit_eV": 1.03, "magnetic_order": "none"}, "notes_on_the_results": {"notes": ["With 2% less and more volume (steps of 0.02 in ln V), and the shape and atoms relaxed, the pressure changes by +1.99 and −1.76 GPa, which is a bulk modulus of 93.7 GPa. Each 1% of volume changes a by 0.17% and c by 0.65%.", "The r²SCAN gap changes by −41 meV when squeezed and by +41 meV when stretched, so dE/d ln V is 2.06 eV and dE/dP is −22.0 meV per GPa.", "The least direct gap changes by −60 meV when squeezed and by +57 meV when stretched, so its dE/d ln V is 2.92 eV and its dE/dP is −31.2 meV per GPa."]}, "run_times": {"this_property": ["r²SCAN relaxation in a fixed cell, 5 runs (10 atoms, 320 k-points): from 7 s (2 steps) to 19 s (6 steps) on 16 vCPUs (AMD EPYC), summing to 61 s.", "r²SCAN single point with band energies, 3 runs (10 atoms, 4×4×4 k-mesh, bands at 44 k-points): 11 to 19 s each on 4 vCPUs, summing to 41 s.", "Together these used 19 vCPU-minutes."]}}